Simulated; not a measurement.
{"formula": "AgMgBr3", "space_group": "P-31m", "property": "orbital make-up of the electronic states", "method": {"name": "r²SCAN+rVV10, with Löwdin's projections of the states", "program": "our DFT code", "known_error": "In our tests on 61 crystals, our DFT code and VASP agreed within 0.05 eV on a centre and 1 point on a share nine times in ten, but another choice of orbitals often changes a share by 10 to 60% of itself, and typically moves a centre by 0.1 eV, or by 0.3 for an early metal's d and 0.7 for a metal's p."}, "notes": ["Our DFT code projects the states on free atoms' orbitals, made orthogonal by Löwdin's method, and our own script averages over energy, so counts and shares are approximate.", "A shell's centre is the mean energy of the middle 80% of its filled states, over all its element's atoms, and its marks are the means around their 10% and 90% points. Its count includes its share of the bonds, so a formally empty shell has one too.", "Energies are from the valence-band top, and states are counted down to −12 eV, or −17 for Br 4p. A shell may have gaps between its marks, so its centre is a mean and needn't be a level. Weight in a distant band can pull a mark far out, and the centre too.", "The shares of the highest filled and the lowest empty state are means over any states that are degenerate with them. Those within 0.3 eV can differ, since a flatter band nearby can outweigh that state.", "These states are calculated without spin–orbit coupling, which would split Br 4p.", "The remaining notes are on the crystal's structure and ground state.", "r²SCAN+rVV10 puts Cu's and Ag's filled d levels too high, so such a compound's gap is typically 1 to 2 eV too narrow, and can close."], "caution": "Some of these results are doubtful; see the notes after them.", "structure": {"cell": {"a": 6.96, "c": 6.282}, "sites": [["Ag", "2e", 0, 0, 0.2399], ["Mg", "2c", "1/3", "2/3", 0], ["Br", "6k", 0.3727, 0, 0.2449]], "relaxed_in": "r²SCAN+rVV10", "starting_structure": "a calculated one from the Alexandria database"}, "values": {"filled_shells": {"Ag 4d": {"electrons_per_atom": 9.9, "centre_eV": -2.12, "lower_mark_eV": -3.4, "upper_mark_eV": -0.4}, "Br 4p": {"electrons_per_atom": 5.6, "centre_eV": -1.95, "lower_mark_eV": -3.7, "upper_mark_eV": -0.4}}, "shares_within_0.3_eV_of_the_valence_band_top_percent": {"Br 4p": 70, "Ag 4d": 29, "the rest": 2}, "shares_within_0.3_eV_of_the_conduction_band_bottom_percent": {"Br 4p": 16, "Ag 4d": 3, "the rest": 81}, "shares_of_the_highest_filled_state_percent": {"Br 4p": 71, "Ag 4d": 28, "the rest": 1}, "shares_of_the_lowest_empty_state_percent": {"Br 4p": 12, "Ag 4d": 3, "the rest": 85}}, "ground_state": {"method": "r²SCAN+rVV10", "program": "our DFT code", "energy_above_hull_meV_per_atom": 41, "magnetic_order": "none"}, "notes_on_the_results": {"notes": ["The rest of the states lies in shells that aren't named, such as most elements' outer s, or in no orbital, as between the atoms. At the conduction-band bottom it is so large that the named shells are a poor description. Most metals' empty p shells aren't projected on, so their neighbours' counts and shares take in part of that weight.", "The remaining notes are on the crystal's structure and ground state.", "The crystal's strongest bonds, judged by their lengths, formed layers before its relaxation, and now form a three-dimensional network."]}, "run_times": {"this_property": ["Our DFT code, r²SCAN+rVV10 single point with density of states (10 atoms, 4×4×4 k-mesh, 9×9×9 k-mesh for the density of states): 8 s on 16 vCPUs (AMD EPYC)."]}}